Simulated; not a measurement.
{"formula": "Ag7PbP3S12", "space_group": "P2_1/c", "property": "relaxed structure and ground state", "method": {"name": "B3LYP", "program": "dft", "in_general": "The crystal is relaxed with density functional theory in a plane-wave PAW code, using B3LYP, a hybrid functional that was fitted to molecules, with a fifth of exact exchange, with spin. DFT starts from a learned potential's guess (PET-MAD or PET-OMat) where that lies near the starting structure, and from the starting structure too where the guess goes far. A few collinear magnetic orders are tried wherever a moment survives, and the relaxation keeps the starting symmetry unless such an order lowers it. All this is at 0 K, for perfectly ordered crystals, without zero-point energy, spin–orbit coupling, a Hubbard U or long-range dispersion forces. Here r²SCAN relaxes each crystal first and searches its magnetic orders. B3LYP then relaxes it again on a coarser k-mesh, and its energy is corrected to the usual mesh by the change that r²SCAN shows between the two. In HSE06, where we tested it, that leaves an error of about 2 meV per atom in an insulator, and up to 20 in a metal. Where both functionals give a crystal no moments and a gap of over 0.15 eV, and r²SCAN shows that the coarser mesh displaces its structure, that is corrected in the same way.", "caveats": ["Spin–orbit coupling, which is left out, may narrow this gap. In our tests on 186 insulators with lead, pooled over methods from PBE and r²SCAN to hybrids and G₀W₀, it took 0.3 eV off the gap in the median, and up to 1.4."]}, "values": {"volume_Å3_per_atom": 24.9, "density_g_per_cm3": 4.17, "formation_energy_eV_per_atom": -0.323, "band_gap_eV": 3.08, "least_direct_gap_eV": 3.08, "magnetic_order": "none"}, "structure": {"cell": {"a": 11.175, "b": 10.472, "c": 22.582, "beta": 119.89}, "sites": [["Ag", "4e", 0.0202, 0.08, 0.3959], ["Ag", "4e", 0.037, 0.6302, 0.5718], ["Ag", "4e", 0.3101, 0.1056, 0.2418], ["Ag", "4e", 0.3216, 0.6175, 0.0838], ["Ag", "4e", 0.3529, 0.6341, 0.9108], ["Ag", "4e", 0.3924, 0.4915, 0.5303], ["Ag", "4e", 0.3836, 0.1093, 0.7563], ["Pb", "4e", 0.0929, 0.5331, 0.3032], ["P", "4e", 0.0333, 0.7319, 0.4191], ["P", "4e", 0.3198, 0.7535, 0.7342], ["P", "4e", 0.3395, 0.2459, 0.4038], ["S", "4e", 0.0741, 0.2587, 0.6862], ["S", "4e", 0.0946, 0.2367, 0.0421], ["S", "4e", 0.1276, 0.2411, 0.3504], ["S", "4e", 0.1454, 0.5593, 0.4392], ["S", "4e", 0.1739, 0.6153, 0.954], ["S", "4e", 0.2129, 0.7343, 0.7867], ["S", "4e", 0.2469, 0.5812, 0.1727], ["S", "4e", 0.2773, 0.599, 0.6696], ["S", "4e", 0.388, 0.0825, 0.871], ["S", "4e", 0.4146, 0.2489, 0.007], ["S", "4e", 0.4174, 0.0918, 0.3752], ["S", "4e", 0.4732, 0.2355, 0.199]], "relaxed_in": "B3LYP", "starting_structure": "a measured one from the Crystallography Open Database", "before_relaxation": {"space_group": "P2_1/c", "cell": {"a": 10.74, "b": 9.899, "c": 21.078, "beta": 118.68}, "sites": [["Ag", "4e", 0.0198, 0.1054, 0.4298], ["Ag", "4e", 0.0321, 0.6089, 0.5712], ["Ag", "4e", 0.3215, 0.1099, 0.2414], ["Ag", "4e", 0.3365, 0.6953, 0.0858], ["Ag", "4e", 0.3581, 0.6426, 0.9187], ["Ag", "4e", 0.3824, 0.5097, 0.5307], ["Ag", "4e", 0.3886, 0.1053, 0.7566], ["Pb", "4e", 0.0662, 0.5434, 0.2809], ["P", "4e", 0.0272, 0.7434, 0.417], ["P", "4e", 0.3133, 0.7493, 0.732], ["P", "4e", 0.3305, 0.2486, 0.4052], ["S", "4e", 0.0863, 0.2434, 0.6935], ["S", "4e", 0.1126, 0.2418, 0.0444], ["S", "4e", 0.115, 0.2376, 0.3516], ["S", "4e", 0.1424, 0.567, 0.4332], ["S", "4e", 0.173, 0.6031, 0.9599], ["S", "4e", 0.1973, 0.7095, 0.7837], ["S", "4e", 0.2389, 0.5788, 0.1696], ["S", "4e", 0.286, 0.5947, 0.66], ["S", "4e", 0.3788, 0.0693, 0.8726], ["S", "4e", 0.4021, 0.2494, 0.0137], ["S", "4e", 0.4211, 0.092, 0.3771], ["S", "4e", 0.4795, 0.2376, 0.1927]]}}, "measured": ["The calculation began from the structure of COD 4344998 (Fan et al., Inorganic Chemistry, 2017, doi:10.1021/acs.inorgchem.6b02667)."], "notes_on_the_results": {"notes": ["Relaxed Ag₇PbP₃S₁₂: space group P2_1/c, 92 atoms in the primitive cell, 24.90 Å³ per atom, 4.17 g/cm³", "Neighbours: Ag1 has 3 S (1 at 2.56, 1 at 2.57 and 1 at 2.59 Å) and 1 Ag at 3.26 Å [AgS₃, with angles of 113, 114 and 126°]. Ag2 has 4 S (3 at 2.50 to 2.77 and 1 at 3.39 Å) and 1 Ag at 3.26 Å [AgS₄, with angles of 76 to 142°; 2 more S at 3.81 to 3.82 Å]. Ag3 has 4 S at 2.61 to 2.81 Å and 1 Ag at 3.07 Å [AgS₄ tetrahedron, angles 95 to 121°]. Ag4 and Ag6 have 3 S at 2.54 to 2.61 Å [distorted AgS₃ trigonal plane]. Ag5 has 4 S at 2.62 to 2.71 Å [AgS₄ tetrahedron, angles 98 to 116°]. Ag7 has 5 S (3 at 2.57 to 2.65 and 2 at 3.29 to 3.39 Å) and 1 Ag at 3.07 Å [1 more S at 3.87 Å]. Pb has 5 S at 2.84 to 3.20 Å [1 more S at 3.79 Å]. P1, P2 and P3 have 4 S at 2.02 to 2.12 Å. S1 and S3 have 1 P at 2.05 to 2.06 Å, 2 Ag (1 at 2.56 to 2.69 and 1 at 3.39 Å) and 1 Pb at 2.96 to 3.20 Å. S2 has 1 P at 2.02 Å and 1 Ag at 2.50 Å (P–S–Ag 105°). S4 and S9 have 1 P at 2.11 to 2.12 Å, 2 Ag at 2.54 to 2.77 Å and 1 Pb at 2.84 to 3.11 Å. S5, S7 and S11 have 1 P at 2.08 to 2.11 Å and 3 Ag at 2.55 to 2.71 Å. S6 has 1 P at 2.07 Å, 1 Ag at 2.65 Å and 1 Pb at 2.89 Å. S8 has 1 P at 2.07 Å and 3 Ag (1 at 2.51, 1 at 2.61 and 1 at 3.29 Å). S10 and S12 have 1 P at 2.04 to 2.05 Å and 2 Ag at 2.57 to 2.81 Å. The shortest Ag–P distance is 3.55 Å.", "DFT ends in this structure both from the starting structure and from a learned potential's guess. Those two relaxations were in r²SCAN, from whose result B3LYP went on.", "Formation energy: −0.323 eV per atom, from fcc Ag (space group Fm-3m), fcc Pb (space group Fm-3m), black P (space group Cmce; measured enthalpies usually start from red P or else from white P, which lies higher) and orthorhombic S₈ (space group Fddd).", "Magnetism: no moments.", "r²SCAN had relaxed the crystal to 21.90 Å³ per atom.", "Band gap (B3LYP): 3.08 eV, direct, at Γ. Spin–orbit coupling, which is left out, may narrow this gap. In our tests on 186 insulators with lead, pooled over methods from PBE and r²SCAN to hybrids and G₀W₀, it took 0.3 eV off the gap in the median, and up to 1.4. On this structure r²SCAN's gap is 2.04 eV, and direct."]}, "run_times": {"this_calculation": ["The learned potential PET-MAD, first guess at the structure, which DFT may not use (92 atoms): 18 s on 4 vCPUs (Intel Xeon).", "r²SCAN single point, 5 runs (92 atoms): from 25 s (2 k-points) to 68 s (8 k-points, spin-polarised) on 16 vCPUs (AMD EPYC), summing to 4.4 min.", "r²SCAN relaxation, 2 runs (92 atoms): 61 s (4 k-points, 6 steps) and 3.5 min (8 k-points, 8 steps) on 16 vCPUs (Intel Xeon).", "B3LYP relaxation (92 atoms, 2 k-points, 14 steps): 9.0 min on 32 vCPUs (Intel Xeon).", "r²SCAN single point with band energies, 2 runs (92 atoms, 4 k-points): 28 s (bands at 5 k-points) and 2.4 min (bands at 38 k-points) on 16 vCPUs.", "B3LYP single point (92 atoms, 4 k-points): 99 s on 32 vCPUs (AMD EPYC).", "Together these used 8.9 vCPU-hours."]}}